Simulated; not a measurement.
{"title": "HBr turning OH into H₂O, on AlN(10-10), with one OH on each top Al and one H on each top N", "sort": "an anion's removal by an acid", "process": "chemical etching, by neutral molecules or atoms in a vacuum, with no ions, light or solvent", "equation": "*Al + *OH + HBr(g) → *Al–Br + H₂O(g)", "notation": "A star marks an atom that is bound to the rest of the solid, a dot a dangling bond, and (g) one molecule or atom in the gas.", "surface": "AlN(10-10), with one OH on each top Al and one H on each top N.", "molecules": ["HBr, hydrogen bromide"], "series": [{"series": "A molecule parts over two of the surface's atoms (the proton's relay: none; the surface: AlN(10-10), with one OH on each top Al and one H on each top N; the atoms to which its halves are drawn: Al and OH)", "what_changes": "the etchant", "here": "HBr"}, {"series": "A molecule parts over two of the surface's atoms (the etchant: HBr; the proton's relay: none; the atoms to which its halves are drawn: a cation and OH)", "what_changes": "the surface and its site", "here": "AlN(10-10), with one OH on each top Al and one H on each top N; Al and OH"}], "method": {"slab": "The slab was cut from the bulk crystal, with 4 bilayers and the same ending on its back. That and the lowest 2 bilayers are held. The best arrangements from annealing with the learned potential PET-MAD-S were at most 0.01 eV lower in DFT. For this record DFT relaxed all but the 66 held atoms of the slab's 132 (Al₄₈N₄₈H₂₄O₁₂), in a periodic cell of 10.56 by 9.95 Å at 118° (0.93 nm²) that is 27.5 Å high. The cell's sides and the held atoms' places were set beforehand, with our DFT code, another plane-wave PAW code.", "dft": "Plane-wave PAW DFT in VASP 6.6.1, with a cutoff of 500 eV, the Γ point alone, Gaussian smearing of 0.01 eV and a dipole correction. Each gas is one molecule in a box, at the same cutoff. The PAW datasets are VASP's Al, Br_GW, H_GW, N_GW_new and O_GW_new, whose projectors are applied in real space on slabs. Structures were converged on r²SCAN+rVV10's own forces, to 0.03 eV/Å unless a doubt says otherwise, by our optimiser, in which a learned potential only chooses the next point. Each energy is then a single point from a fresh start, with its total moment held at a whole number. Where a closed shell on a slab had orbitals that polarise easily, or a narrow gap, a start with opposed moments was tried too, and a triplet if that won, if the gap was narrow or, in r²SCAN+rVV10, if one atom had filled and empty levels close together. A molecule with a small gap was tried at other total moments. Other methods began from r²SCAN+rVV10's moments, and on a slab kept an open shell's total. The lowest state is given, and that search can miss a lower one. The values in HSE06-D3(BJ), rev-vdW-DF2 and RPBE are such single points on r²SCAN+rVV10's structures, and not those methods' own minima or saddles. RPBE has no dispersion term, so can put a state that dispersion binds, as it does a large adsorbed molecule, far too high. Short launches in RPBE start each run, seed its spins, and print the charges of r²SCAN+rVV10's orbitals, which they then hold still. Their energies and forces, of which VASP can warn, aren't used. HSE06's exact exchange is on VASP's coarser grid (PRECFOCK = Fast), which by an estimate puts about 1% of such cases off by 0.02 to 0.05 eV, or over 10% of a small value.", "search": "Paths were searched with the potential PET-MAD (PET-MAD-S 1.6, learned from r²SCAN without spin), with D3(BJ) added. From 3 choices of reacting atoms it relaxed 177 poses with the bonds half made, tried to climb from 26 of them to saddles, and drove the bonds from 16 other starts, and found 12 paths, repeats included. The choices were of these sorts: over two bonded atoms; over two atoms that aren't bonded. 3 of the lowest paths were then tried in DFT. The record gives one that runs downhill from the gas if there is one, and otherwise the lowest, preferring those without side reactions. Each saddle has a negative curvature in DFT, and was followed down on both sides. A lower path, or another reaction altogether, may exist. Any barrier between the gas and the path's start wasn't searched for in DFT. Beside those counts, a second search from 30 new starts, with another learned potential, offered DFT one further path. The lowest product was also sought by a second search, from new starts.", "zero_point_terms": "They are harmonic, from the vibrations of 9 atoms at and around the reacting bonds, with all the others held. DFT's are from central differences of 0.03 Å, which soften the turning of an X–H, so that a free H₂'s or HF's reads up to about 200i cm⁻¹. "}, "known_errors": ["This sort of step hasn't been checked against measurements. Where 17 saddles from the same search were set against experiments, mostly for small molecules on silicon and metals, r²SCAN+rVV10's energy from the gas was off by 0.38 eV on average (70% of their mean size), and too low in 16. These checks, and any counts of repeated searches, are from calculations in our DFT code, another code. The quickest 26 of 28 steps that were searched afresh in both codes had the same sort of outcome, though in one a search found only a part of the path. Their r²SCAN+rVV10 barriers and other energies differed by a mean 0.018 eV (under 2%), and by at most 0.05 eV but for two reaction energies (0.13 and 0.28 eV), whose searches probably found different products. The other 2 weren't compared.", "In a random 44 steps with a whole barrier, a harder search from another seed moved that by a mean 0.04 eV (3%), and lowered no highest saddle by over 0.05 eV, but in two it found only a barrier 0.3 or 0.5 eV (5 or 48%) higher. Of eight with a partial or stray path, it lowered one by 1.05 eV (75% of those barriers' mean). Of 11 with no barrier, it gave a saddle in one. ", "Energies are electronic ones, extrapolated to no smearing, with no zero-point, thermal or entropy terms and no spin–orbit coupling. They hold for this slab and coverage, and the slab's size wasn't varied for this case."], "doubts": ["Some of these results are doubtful; see the notes after them."], "reacting_bonds": {"mechanism_searched": "The molecule's Br goes to Al. Its H goes to OH, which leaves as H₂O.", "site_and_mechanism": "over two bonded atoms", "bonds_to_form": ["Al85–Br133", "O97–H134"], "bonds_to_break": ["Br133–H134"], "bonds_free_to_break_or_stay": ["O97–Al85"]}, "outcome": "One saddle was found on the path.", "values": [{"quantity": "barrier, for a later part of the step", "definition": "The energy of the saddle less that of the path's start.", "eV": {"r²SCAN+rVV10": 0.81, "HSE06-D3(BJ)": 0.73, "rev-vdW-DF2": 0.74, "RPBE": 0.85}, "agreement": "The slab's 3 methods with dispersion span 0.08 eV, or 10% of r²SCAN+rVV10's value.", "zero_point_term_to_add_eV": {"r²SCAN+rVV10": 0.02}}, {"quantity": "saddle's energy from the gas, for a later part of the step", "definition": "The energy of the saddle less that of the reactants apart. It's negative where the saddle lies below the gas's level.", "eV": {"r²SCAN+rVV10": -0.09, "HSE06-D3(BJ)": -0.22, "rev-vdW-DF2": -0.05, "RPBE": 0.63}, "agreement": "The slab's 3 methods with dispersion agree on the sign, and span 0.17 eV. RPBE, without dispersion, has the opposite sign to r²SCAN+rVV10.", "zero_point_term_to_add_eV": {"r²SCAN+rVV10": 0.15}}, {"quantity": "reverse barrier, for a part of the step", "definition": "The energy of the saddle less that of the path's end.", "eV": {"r²SCAN+rVV10": 0.62, "HSE06-D3(BJ)": 0.65, "rev-vdW-DF2": 0.58, "RPBE": 0.77}, "agreement": "The slab's 3 methods with dispersion span 0.07 eV, or 11% of r²SCAN+rVV10's value.", "zero_point_term_to_add_eV": {"r²SCAN+rVV10": 0.01}}, {"quantity": "reaction energy", "definition": "The energy of the products apart less that of the reactants apart. It's negative where the step releases energy. The surface after was relaxed from this path's end, and may not be in its lowest form.", "eV": {"r²SCAN+rVV10": -0.16, "HSE06-D3(BJ)": -0.36, "rev-vdW-DF2": -0.17, "RPBE": -0.05}, "agreement": "The slab's 3 methods with dispersion agree on the sign, and span 0.20 eV, or 125% of r²SCAN+rVV10's value. RPBE, without dispersion, has the same sign as r²SCAN+rVV10.", "zero_point_term_to_add_eV": {"r²SCAN+rVV10": 0.05}}, {"quantity": "reaction energy before anything leaves", "definition": "The energy of the path's end less that of the reactants apart.", "eV": {"r²SCAN+rVV10": -0.71, "HSE06-D3(BJ)": -0.86, "rev-vdW-DF2": -0.63, "RPBE": -0.14}, "agreement": "The slab's 3 methods with dispersion agree on the sign, and span 0.23 eV, or 32% of r²SCAN+rVV10's value. RPBE, without dispersion, has the same sign as r²SCAN+rVV10.", "zero_point_term_to_add_eV": {"r²SCAN+rVV10": 0.14}}, {"quantity": "desorption energy of what leaves", "definition": "The energy of the products apart less that of the path's end. It includes the surface's relaxation afterwards, and no barrier to it was searched for.", "eV": {"r²SCAN+rVV10": 0.54, "HSE06-D3(BJ)": 0.5, "rev-vdW-DF2": 0.46, "RPBE": 0.09}, "agreement": "The slab's 3 methods with dispersion agree on the sign, and span 0.08 eV, or 15% of r²SCAN+rVV10's value. RPBE, without dispersion, has the same sign as r²SCAN+rVV10.", "zero_point_term_to_add_eV": {"r²SCAN+rVV10": -0.09}}], "rate_constants": {"about": "log₁₀ of rates in s⁻¹ over one saddle at one site, by harmonic transition-state theory. Each takes its method's energies, and r²SCAN+rVV10's quantum vibrations of the atoms that the zero-point terms cover, with those under 50 cm⁻¹ raised to that. The spread is that of the methods with dispersion. It isn't the whole error, since tunnelling, other paths, anharmonic motion and the other atoms' entropy are left out. None is given where a barrier is too low for the theory, or from a molecule that the method binds by under 3kT. They haven't been checked against measurements, and aren't rates of growth or etching.", "tables": [{"of": "From the gas over the saddle. It's for a free site and an ideal gas at 1 Torr, and holds while adsorbed molecules mostly desorb again. None is given where they would mostly fill the site. That saddle is only a later part's, and an earlier one may lie higher.", "rates": [{"celsius": 250, "log10_per_second": {"r²SCAN+rVV10": 1.3, "HSE06-D3(BJ)": 2.5, "rev-vdW-DF2": 0.9, "RPBE": -5.7}, "spread_in_decades": 1.6}, {"celsius": 600, "log10_per_second": {"r²SCAN+rVV10": 1.5, "HSE06-D3(BJ)": 2.3, "rev-vdW-DF2": 1.3, "RPBE": -2.6}, "spread_in_decades": 1.0}]}, {"of": "From the path's start over the saddle. The molecule can desorb instead, so this doesn't rank gases by how readily they react. That saddle is only a later part's, and an earlier one may lie higher.", "rates": [{"celsius": 25, "log10_per_second": {"r²SCAN+rVV10": -1.8, "HSE06-D3(BJ)": -0.5, "rev-vdW-DF2": -0.6, "RPBE": -2.3}, "spread_in_decades": 1.3}, {"celsius": 250, "log10_per_second": {"r²SCAN+rVV10": 4.5, "HSE06-D3(BJ)": 5.2, "rev-vdW-DF2": 5.2, "RPBE": null}, "spread_in_decades": 0.7}, {"celsius": 600, "log10_per_second": {"r²SCAN+rVV10": 7.8, "HSE06-D3(BJ)": 8.3, "rev-vdW-DF2": 8.3, "RPBE": null}, "spread_in_decades": 0.5}]}, {"of": "Backwards from the path's end over the saddle. The molecule can desorb instead, so this doesn't rank gases by how readily they react. That saddle is only a later part's, and an earlier one may lie higher.", "rates": [{"celsius": 25, "log10_per_second": {"r²SCAN+rVV10": 1.1, "HSE06-D3(BJ)": 0.7, "rev-vdW-DF2": 1.8, "RPBE": null}, "spread_in_decades": 1.1}, {"celsius": 250, "log10_per_second": {"r²SCAN+rVV10": 5.5, "HSE06-D3(BJ)": 5.3, "rev-vdW-DF2": 5.9, "RPBE": null}, "spread_in_decades": 0.6}, {"celsius": 600, "log10_per_second": {"r²SCAN+rVV10": 7.8, "HSE06-D3(BJ)": 7.7, "rev-vdW-DF2": 8.1, "RPBE": null}, "spread_in_decades": 0.4}]}]}, "notes": ["A separate search over sites and conformers found no product of this equation alone that lies more than 0.05 eV below this path's."], "states": {"about": "All of these are r²SCAN+rVV10's, unless a key names another method. An atom's number is its place in the cell, and a bonded neighbour is any atom within about 1.3 times the sum of the covalent radii, which at a saddle can be a mere contact. Energies count from the surface before the step, with any arriving gas far away. An imaginary wavenumber is from DFT's curvature along a direction that the optimiser's model gave, so its size is roughly a lower limit. Stiff vibrations are the harmonic ones above 1300 cm⁻¹, of the atoms around the reacting bonds alone. A slab's gap and edges are those of the whole thin slab at its k-points, surface states and underside included, so they aren't the material's own. Where a molecule has no bound empty level, its LUMO is a state of its box. The dipole is the whole cell's, and is positive where its positive end is on top. Bader's charges are from VASP's smooth valence density, in basins that critic2 found, and in tests lay up to 0.23 e from those of our DFT code (about 6% of Si's, and 10% of H's). ", "in_order": [{"state": "the surface before the step", "is": "a minimum", "lengths_Å": {"O97–Al85": 1.74}, "stiff_vibrations_per_cm": [3338, 3754], "bonded_neighbours_Å": {"Al85": "O97 1.74, N79 1.89, N81 1.89, N91 1.90", "O97": "H98 0.97, Al85 1.74"}, "bader_charges_e": {"Al85": 2.43, "O97": -1.47}, "gap_eV": {"r²SCAN+rVV10": 5.09, "HSE06-D3(BJ)": 5.85}, "band_edges_from_the_vacuum_eV": {"r²SCAN+rVV10": {"highest_filled": -6.95, "lowest_empty": -1.85}, "HSE06-D3(BJ)": {"highest_filled": -7.55, "lowest_empty": -1.69}}, "dipole_e_Å": -0.01}, {"state": "the arriving gas", "is": "a molecule of HBr", "lengths_Å": {"Br133–H134": 1.42}, "stiff_vibrations_per_cm": [2650], "bonded_neighbours_Å": {"Br133": "H134 1.42", "H134": "Br133 1.42"}, "bader_charges_e": {"Br133": -0.13, "H134": 0.13}, "homo_lumo_gap_eV": {"r²SCAN+rVV10": 6.77, "HSE06-D3(BJ)": 7.31}}, {"state": "the path's start", "is": "a minimum", "energy_eV": -0.9, "lengths_Å": {"Al85–Br133": 3.76, "O97–H134": 1.05, "Br133–H134": 1.95, "O97–Al85": 1.82}, "stiff_vibrations_per_cm": [1554, 2335, 2867, 3252], "bonded_neighbours_Å": {"Al85": "O97 1.82, N79 1.87, N81 1.87, N91 1.87", "O97": "H98 1.01, H134 1.05, Al85 1.82", "Br133": "none", "H134": "O97 1.05"}, "bader_charges_e": {"Al85": 2.43, "O97": -1.46, "Br133": -0.71, "H134": 0.62, "sum over the atoms from the gas": -0.09}, "gap_eV": {"r²SCAN+rVV10": 4.02, "HSE06-D3(BJ)": 4.69}, "dipole_e_Å": -0.48}, {"state": "the saddle", "is": "a saddle", "energy_eV": -0.09, "lengths_Å": {"Al85–Br133": 2.53, "O97–H134": 0.97, "Br133–H134": 2.31, "O97–Al85": 2.58}, "angles_deg": {"H134–Br133–Al85": 72, "O97–Al85–Br133": 70, "Br133–H134–O97": 120, "Al85–O97–H134": 97}, "stiff_vibrations_per_cm": [1645, 2912, 3301, 3662], "bonded_neighbours_Å": {"Al85": "N91 1.90, N79 1.91, N81 1.93, Br133 2.53", "O97": "H134 0.97, H98 1.01", "Br133": "Al85 2.53", "H134": "O97 0.97"}, "bader_charges_e": {"Al85": 2.4, "O97": -1.39, "Br133": -0.77, "H134": 0.65}, "gap_eV": {"r²SCAN+rVV10": 5.06, "HSE06-D3(BJ)": 5.82}, "dipole_e_Å": -0.07}, {"state": "the path's end", "is": "a minimum", "energy_eV": -0.71, "lengths_Å": {"Al85–Br133": 2.33, "O97–H134": 0.96, "Br133–H134": 3.13, "O97–Al85": 4.72}, "stiff_vibrations_per_cm": [1621, 3326, 3351, 3827], "bonded_neighbours_Å": {"Al85": "N91 1.88, N79 1.88, N81 1.88, Br133 2.33", "O97": "H134 0.96, H98 0.99", "Br133": "Al85 2.33", "H134": "O97 0.96"}, "bader_charges_e": {"Al85": 2.39, "O97": -1.31, "Br133": -0.78, "H134": 0.61}, "gap_eV": {"r²SCAN+rVV10": 5.12, "HSE06-D3(BJ)": 5.89}, "dipole_e_Å": -0.15}, {"state": "the surface after the step", "is": "a minimum", "lengths_Å": {"Al85–Br133": 2.32}, "stiff_vibrations_per_cm": [3326], "bonded_neighbours_Å": {"Al85": "N91 1.88, N81 1.88, N79 1.88, Br133 2.32", "Br133": "Al85 2.32"}, "bader_charges_e": {"Al85": 2.39, "Br133": -0.78}, "gap_eV": {"r²SCAN+rVV10": 5.08, "HSE06-D3(BJ)": 5.88}, "band_edges_from_the_vacuum_eV": {"r²SCAN+rVV10": {"highest_filled": -7.26, "lowest_empty": -2.18}, "HSE06-D3(BJ)": {"highest_filled": -7.9, "lowest_empty": -2.01}}, "dipole_e_Å": -0.19}, {"state": "the leaving gas", "is": "a molecule of H₂O", "lengths_Å": {"O97–H134": 0.96}, "stiff_vibrations_per_cm": [1633, 3778, 3882], "bonded_neighbours_Å": {"O97": "H134 0.96, H98 0.96", "H134": "O97 0.96"}, "bader_charges_e": {"O97": -1.21, "H134": 0.6}, "homo_lumo_gap_eV": {"r²SCAN+rVV10": 7.2, "HSE06-D3(BJ)": 7.96}}]}, "structures": {"about": "Positions in Å of the reacting groups and the atoms that hold them, with the vacuum along +z. The minima and saddles are r²SCAN+rVV10's. The slab is periodic in its plane, so two bonded atoms may be printed a cell apart.", "the path's start": "N79 -3.23 6.06 16.27; N81 -0.49 7.52 16.23; Al85 -2.13 7.32 17.10; N91 -3.02 8.97 17.07; O97 -1.63 6.98 18.82; H98 -0.75 7.41 19.06; Br133 -4.05 7.91 20.28; H134 -2.38 7.26 19.50", "the saddle": "N79 -3.22 6.06 16.33; N81 -0.52 7.53 16.32; Al85 -2.17 7.33 17.30; N91 -3.02 9.01 17.02; O97 -0.50 6.41 19.03; H98 0.15 7.17 19.16; Br133 -3.17 7.44 19.62; H134 -1.09 6.44 19.79", "the path's end": "N79 -3.24 6.06 16.26; N81 -0.49 7.53 16.29; Al85 -2.15 7.32 17.15; N91 -3.03 8.97 17.06; O97 1.46 6.13 19.95; H98 1.10 7.03 19.75; Br133 -1.96 6.85 19.42; H134 0.76 5.67 20.42"}, "notes_on_the_results": {"doubts": ["At the path's start Br133–H134 parted already. No saddle was located for that, and one may lie higher.", "One of the potential's lowest adsorbed complexes reacted as DFT relaxed it, by this step or another, so there may be a way with no barrier."]}, "run_times": ["search for the step's paths with the learned potential PET-MAD and D3(BJ) (134 atoms): 5,125 s on 16 vCPUs (AMD EPYC).", "starts for a second search with the learned potential PET-MAD and D3(BJ) (134 atoms): 451 s on 8 vCPUs (AMD EPYC).", "searches for saddles and their ends with a learned potential, and not DFT (134 atoms): 61 s on one shared H100.", "single points on a second search's paths with the learned potential PET-MAD and D3(BJ) (134 atoms): 98 s on 4 vCPUs (AMD EPYC).", "r²SCAN+rVV10 relaxation in VASP, with the learned potential PET-MAD choosing the steps, 6 runs (131 to 134 atoms): 186 to 599 s each on 32 vCPUs (AMD EPYC).", "r²SCAN+rVV10 single point in VASP, after a rough start in RPBE, 9 runs (131 to 134 atoms): 166 to 480 s each on 32 vCPUs (AMD EPYC).", "r²SCAN+rVV10 relaxation of a molecule in VASP, with the learned potential PET-MAD choosing the steps, 2 runs (2 to 3 atoms): 61 to 72 s each on 8 vCPUs (AMD EPYC).", "r²SCAN+rVV10 single point of a molecule in VASP, after a rough start in RPBE, 2 runs (2 to 3 atoms): 95 to 103 s each on 8 vCPUs (AMD EPYC).", "r²SCAN+rVV10 search for saddles and their ends in VASP, with the learned potential PET-MAD choosing the steps, 3 runs (134 atoms): 1,011 to 12,869 s each on 32 vCPUs (AMD EPYC).", "search for the lowest product with the learned potential PET-MAD and D3(BJ) (134 atoms): 250 s on 16 vCPUs (AMD EPYC).", "first guesses at the step's saddles with the learned potential PET-MAD and D3(BJ) (134 atoms): 389 s on 16 vCPUs (AMD EPYC).", "relaxations with a learned potential, and not DFT (131 atoms): 21 s on one shared H100.", "relaxations with the learned potential PET-MAD and D3(BJ) (131 atoms): 36 s on 8 vCPUs (AMD EPYC).", "rev-vdW-DF2 single point of a molecule in VASP, after a rough start in RPBE, 2 runs (2 to 3 atoms): 32 to 35 s each on 8 vCPUs (AMD EPYC, Intel Xeon).", "RPBE single point of a molecule in VASP, after a rough start in RPBE, 2 runs (2 to 3 atoms): 14 to 15 s each on 8 vCPUs (AMD EPYC, Intel Xeon).", "HSE06-D3(BJ) single point of a molecule in VASP, after a rough start in RPBE, 2 runs (2 to 3 atoms): 23 to 24 s each on 8 vCPUs (AMD EPYC, Intel Xeon).", "rev-vdW-DF2 single point in VASP, after a rough start in RPBE, 5 runs (131 to 134 atoms): 145 to 414 s each on 16 vCPUs (AMD EPYC).", "RPBE single point in VASP, after a rough start in RPBE, 5 runs (131 to 134 atoms): 127 to 519 s each on 16 vCPUs (AMD EPYC, Intel Xeon).", "HSE06-D3(BJ) single point in VASP, after a rough start in RPBE, 5 runs (131 to 134 atoms): 231 to 417 s each on 32 vCPUs (AMD EPYC).", "r²SCAN+rVV10 force constants by finite differences in VASP, 5 runs (131 to 134 atoms): 1,548 to 4,055 s each on 32 vCPUs (AMD EPYC, Intel Xeon).", "r²SCAN+rVV10 force constants by finite differences in VASP, 2 runs (2 to 3 atoms): 238 to 428 s each on 8 vCPUs (AMD EPYC, Intel Xeon)."]}